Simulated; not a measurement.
{"formula": "Mg4HgI8", "space_group": "C2/m", "property": "electric field gradients and quadrupole couplings", "method": {"name": "r²SCAN+rVV10", "program": "dft", "known_error": "These runs use's own PAW data, which differ from the ground state's."}, "notes": ["The gradients are for atoms at rest. Vzz is the tensor's principal value of largest size. A coupling is the size of eQVzz/h, for the isotope's tabulated quadrupole moment Q (Stone, IAEA, INDC(NDS)-0833, 2021). A site's number counts its element's sites in the structure's order.", "Spin–orbit coupling is left out, which can move the gradients at and beside Hg and I. In our tests it moved some heavy elements' by next to nothing, and Bi's in Bi₂Se₃ by over half.", "We haven't compared a gradient at Hg with measurement, so the known error doesn't cover it.", "The remaining notes are on the crystal's structure and ground state.", "The gap of a halide in r²SCAN+rVV10 is typically 25 to 35% too narrow, by our tests."], "structure": {"cell": {"a": 20.207, "b": 4.173, "c": 13.861, "beta": 129.74}, "sites": [["Mg", "4i", 0.1494, 0, 0.4679], ["Mg", "4i", 0.3342, 0, 0.1674], ["Hg", "2a", 0, 0, 0], ["I", "4i", 0.0403, 0, 0.7491], ["I", "4i", 0.2939, 0, 0.9227], ["I", "4i", 0.3365, 0, 0.6649], ["I", "4i", 0.3725, 0, 0.412]], "relaxed_in": "r²SCAN+rVV10", "starting_structure": "a calculated one from the Alexandria database"}, "values": {"sites": {"Mg1": {"Vzz_1e21_V_per_m2": 0.46, "asymmetry": 0.1, "isotope": "25Mg", "quadrupole_coupling_size_MHz": 2.21, "highest_NQR_line_MHz": 0.663}, "Mg2": {"Vzz_1e21_V_per_m2": 0.39, "asymmetry": 0.08, "isotope": "25Mg", "quadrupole_coupling_size_MHz": 1.9, "highest_NQR_line_MHz": 0.569}, "Hg": {"Vzz_1e21_V_per_m2": -1.09, "asymmetry": 0.47, "isotope": "201Hg", "quadrupole_coupling_size_MHz": 10.2, "highest_NQR_line_MHz": 5.28}, "I1": {"Vzz_1e21_V_per_m2": -25.3, "asymmetry": 0.48, "isotope": "127I", "quadrupole_coupling_size_MHz": 420, "highest_NQR_line_MHz": 121}, "I2": {"Vzz_1e21_V_per_m2": -3.99, "asymmetry": 0.62, "isotope": "127I", "quadrupole_coupling_size_MHz": 66.3, "highest_NQR_line_MHz": 18.7}, "I3": {"Vzz_1e21_V_per_m2": -3.85, "asymmetry": 0.67, "isotope": "127I", "quadrupole_coupling_size_MHz": 64.0, "highest_NQR_line_MHz": 17.9}, "I4": {"Vzz_1e21_V_per_m2": -28.3, "asymmetry": 0.42, "isotope": "127I", "quadrupole_coupling_size_MHz": 471, "highest_NQR_line_MHz": 137}}}, "ground_state": {"method": "r²SCAN+rVV10", "program": "dft", "energy_above_hull_meV_per_atom": 56, "magnetic_order": "none"}, "run_times": {"this_property": ["r²SCAN+rVV10 single point with electric field gradients (13 atoms, 96 k-points): 74 s on 4 vCPUs (Intel Xeon)."]}}